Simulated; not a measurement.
{"subject": "Segregation of Si in place of Ni to the coincidence interface of NiAl(110) with bcc Ta(110)", "series": ["Guests in place of Ni at the coincidence interface of NiAl(110) with bcc Ta(110), in which the guest changes", "Si in place of Ni at the interfaces of NiAl (CsCl type), in which the other material or the faces that meet changes"], "method": "Plane-wave PAW r²SCAN, at a cutoff of 480 eV, with no spin–orbit coupling, zero-point energy or entropy. The periodic cell has 132 sites and one guest for every 0.70 nm² of the interface, 8.6 Å from its images. Its size is fixed, and its second interface, whose atoms are held, is 16.5 Å away across the NiAl. The learned potential PET-MAD proposed forms at the interface from 29 starts. r²SCAN relaxed 5 of those forms, mostly the likeliest to be lowest. The perfect crystal, in a cell of 128 sites, was searched likewise. Throughout, the perfect crystal included, the guest replaces one Ni atom. It may prefer another sort of site, which isn't compared here. The interface has more symmetry than the whole cell, so some of the forms that were relaxed may be near copies. Only the lowest of any that match is listed. A guest beside a vacancy wasn't tried, and a large one may lie lower there. Nor was it tried on the sites of the Ta or inside that, where it may lie lower. Relaxations ran to 0.015 eV/Å, looser than the program's default, on 6 k-points with a Gaussian smearing of 0.25 eV. Each energy is a single point on 34 k-points, at a smearing of 0.15 eV, with a search for lower electronic states, extrapolated to no smearing. In those the program solves a few k-points and interpolates to the rest, which isn't its default, and the search's trials take a coarser mesh. The other cells' meshes are about as dense. The other methods are such single points on r²SCAN's lowest structures, scaled to their own volume of NiAl: PBEsol (360 eV, lengths × 0.9993) and RPBE (360 eV, lengths × 1.0186). Neighbours are an element's atoms up to 1.25 times as far as its nearest. A segregation energy is a form's energy less that of the guest's lowest form in the perfect crystal, so a negative one means that the interface binds it. Whether the guest would dissolve or precipitate isn't tested.", "known_errors": "In our tests on 6 cases at interfaces, twice the area moved the lowest segregation energy by 0.04 eV on average (8% of the mean size, and at most 0.11 eV), and the change in the work of separation by 0.07 eV on average (8% of the mean size, and at most 0.18 eV). Harder searches on other potentials found a form over 0.05 eV lower, in the bulk or at the interface, in none of 20 random cases, and on the faces in 4 of 20. None of those tests had a compound wire or SiO2. ", "lab_check": "Too few measurements could be compared to pass or fail our segregation energies at interfaces. Against the only one, a loosely measured enthalpy at Al's interface with Al₂O₃, r²SCAN bound the guest too weakly, by 57% of the measured size.", "clean_interface": {"method": "r²SCAN", "surface_cells_of_wire_and_partner": [2, 3], "angle_between_their_shortest_lattice_vectors_deg": 0.0, "wire_strain_percent": 0, "partner_principal_strains_percent": [0.1, 0.1], "wire_thickness_A": 16.5, "partner_thickness_A": 9.3, "wire_atoms_in_a_full_layer": 12, "wire_atoms_added_at_the_interface": 12, "wires_outer_layers": [{"atoms": 12, "spacing_from_the_partners_first_layer_A": 2.31}], "pairs_across_the_interface": {"Al-Ta": {"shortest_A": 2.77, "within_3.49_A": {"pairs_per_nm2": 25.9, "mean_A": 2.9}}, "Ni-Ta": {"shortest_A": 2.67, "within_3.53_A": {"pairs_per_nm2": 25.9, "mean_A": 2.96}}}, "work_of_separation_J_m2": 3.84, "parted_face": "The faces keep the interface's own arrangement or number of atoms, so they aren't both perfect.", "work_of_adhesion_against_a_perfect_face_J_m2": 3.85, "work_of_parting_one_layer_within_the_wire_J_m2": 3.53, "found_by": "learned potentials' searches over translations and the number of the wire's formula units, with the lowest forms relaxed in r²SCAN. The orientation and termination were chosen, and the interface was kept sharp."}, "doubts": ["Some of these results are doubtful; see the notes after them."], "in_the_perfect_crystal": [{"form": "in place of Ni", "r²SCAN": {"site_without_the_guest": {"neighbours": "8 Al at a mean 2.48 Å and 6 Ni at a mean 2.86 Å", "Voronoi_volume_A3": 11.7}, "guest_to_neighbours_A": {"Al": [2.57, 2.57, 2.57, 2.57, 2.57, 2.57, 2.57, 2.57], "Ni": [2.82, 2.82, 2.82, 2.83, 2.83, 2.83]}, "guest_Voronoi_volume_A3": 12.6, "largest_move_of_the_host_A": 0.1, "guest_Bader_charge_e": -1.78}}], "at_the_interface": [{"form": "in place of Ni, 1.6 Å from the plane, towards the Ta (the roomiest site)", "note": "The guest or the wire has displaced an atom of the other material, so the interface is no longer sharp.", "r²SCAN": {"site_without_the_guest": {"neighbours": "6 Al at a mean 2.51 Å, 2 Ta at a mean 2.70 Å and 4 Ni at a mean 2.87 Å", "Voronoi_volume_A3": 13.4}, "guest_off_that_site_A": 3.1, "guest_to_neighbours_A": {"Ta": [2.54, 2.58, 2.67, 2.76, 2.77, 2.9, 2.9, 2.91, 3.0], "Al": [3.28, 3.65]}, "guest_Voronoi_volume_A3": 16.6, "largest_move_of_the_host_A": 2.17, "guest_Bader_charge_e": -1.2, "segregation_energy_eV": -1.66}}, {"form": "in place of Ni, 0.4 Å from the plane (the roomiest site)", "r²SCAN": {"site_without_the_guest": {"neighbours": "6 Al at a mean 2.51 Å, 2 Ta at a mean 2.70 Å and 4 Ni at a mean 2.87 Å", "Voronoi_volume_A3": 13.4}, "guest_off_that_site_A": 1.18, "guest_to_neighbours_A": {"Ni": [2.24], "Al": [2.39, 2.4, 2.77], "Ta": [2.45, 2.53, 2.69, 2.98]}, "guest_Voronoi_volume_A3": 14.2, "largest_move_of_the_host_A": 0.21, "guest_Bader_charge_e": -1.68, "segregation_energy_eV": -1.21}}, {"form": "in place of Ni, 1.1 Å from the plane", "r²SCAN": {"site_without_the_guest": {"neighbours": "6 Al at a mean 2.47 Å, 2 Ta at a mean 2.67 Å and 4 Ni at a mean 2.88 Å", "Voronoi_volume_A3": 12.7}, "guest_to_neighbours_A": {"Al": [2.52, 2.52, 2.58, 2.58, 2.62, 2.62], "Ta": [2.64, 2.64], "Ni": [2.81, 2.81, 2.85, 2.85]}, "guest_Voronoi_volume_A3": 13.4, "largest_move_of_the_host_A": 0.1, "guest_Bader_charge_e": -1.68, "segregation_energy_eV": -0.81}}, {"form": "in place of Ni, 3.2 Å from the plane (the tightest site)", "r²SCAN": {"site_without_the_guest": {"neighbours": "8 Al at a mean 2.48 Å and 6 Ni at a mean 2.87 Å", "Voronoi_volume_A3": 11.7}, "guest_to_neighbours_A": {"Al": [2.55, 2.56, 2.56, 2.56, 2.57, 2.57, 2.58, 2.59], "Ni": [2.8, 2.8, 2.82, 2.82, 2.83, 2.91]}, "guest_Voronoi_volume_A3": 12.5, "largest_move_of_the_host_A": 0.11, "guest_Bader_charge_e": -1.83, "segregation_energy_eV": 0.02}}], "lowest_form": {"segregation_energy_eV": {"r²SCAN": -1.21, "PBEsol": -1.22, "RPBE": -1.19}, "agreement": "The methods agree on the sign. In r²SCAN, PBEsol and RPBE the interface binds the guest. They span 0.03 eV, or 2% of the largest."}, "cohesion": {"method": "The cell is parted between its two materials by 13 Å of vacuum, with a dipole correction, and relaxed. The change in the work of separation is the guest's energy on the faces less that in its lowest form at the interface (Rice and Wang's measure), so a positive one strengthens it and a negative one embrittles it. This is ideal brittle parting, with no plasticity, and it matters only as far as the guest gathers there. r²SCAN relaxed 2 of the potential's forms on the faces. The two materials stay joined at the cell's second interface.", "lab_check": "This sort missed its lab check, of the sign of a guest's effect on adhesion. With the guest in the lowest form that counted on either face, r²SCAN (in some cases r²SCAN+rVV10) had the right sign in 12 of 13 cases where it lowers a measured adhesion, and in 6 of 11 where it raises one (3 of 11 before we found values on oxides' faces unsound, and stopped counting them). With the guest kept on the wire's face those were 9 of 13 and 9 of 11. Most of the measurements are loose, and a bare face can be far more reactive than a real one.", "doubts": ["Some of these results are doubtful; see the notes after them."], "with_the_guest_on_the_face_of_the_wire": {"form": "in place of Ni, 0.2 Å beyond the outermost plane of the face of NiAl", "r²SCAN": {"site_without_the_guest": {"neighbours": "6 Al at a mean 2.46 Å and 4 Ni at a mean 2.83 Å"}, "guest_off_that_site_A": 0.41, "guest_to_neighbours_A": {"Al": [2.58, 2.58, 2.59, 2.59, 2.73, 2.73], "Ni": [2.72, 2.73, 3.14, 3.16]}, "largest_move_of_the_host_A": 0.17, "guest_Bader_charge_e": -1.5, "change_in_work_function_eV": -0.16, "segregation_energy_eV": -1.37}, "change_in_work_of_separation_eV_per_guest": {"r²SCAN": -0.17, "PBEsol": -0.07, "RPBE": 0.01}, "at_this_coverage": {"r²SCAN": {"J_m2": -0.04, "percent_of_the_clean_work": -1.0}}, "agreement": "In r²SCAN and PBEsol it lowers the work of this parting, which isn't the easiest. In RPBE the value is within 0.05 eV of zero. They span 0.18 eV, or 106% of the largest."}, "with_the_guest_on_the_face_of_the_other_material": {"form": "1.6 Å beyond the outermost plane of the face of Ta, with one Ni site left empty on the other face", "r²SCAN": {"site_without_the_guest": {"neighbours": "6 Al at a mean 2.46 Å and 4 Ni at a mean 2.83 Å"}, "guest_to_neighbours_A": {"Ta": [2.46, 2.46, 2.76, 2.76]}, "largest_move_of_the_host_A": 0.22, "guest_Bader_charge_e": -0.83, "change_in_work_function_eV": 0.0, "segregation_energy_eV": -1.76}, "change_in_work_of_separation_eV_per_guest": {"r²SCAN": -0.55, "PBEsol": -0.26, "RPBE": -0.37}, "at_this_coverage": {"r²SCAN": {"J_m2": -0.13, "percent_of_the_clean_work": -3.3}}, "agreement": "The methods agree on the sign. In r²SCAN, PBEsol and RPBE it lowers the work of separation of the interface. They span 0.29 eV, or 53% of the largest."}, "notes_on_the_results": {"doubts": ["The clean NiAl parts more easily within itself, so this isn't where the joint would break, and its own atoms may also gain by staying on the other face."]}}, "structure": {"about": "The lowest form at the interface, relaxed in r²SCAN, in Å, from the guest outwards. The interface is normal to z.", "cell": [[8.591, 0.0, 0.0], [2.864, 8.099, 0.0], [1.908, 0.719, 25.813]], "atoms": "Si 0.00 0.00 0.00; Ni -2.09 -0.01 -0.80; Al -0.59 2.18 -0.79; Al -0.46 -2.20 -0.83; Ta 0.76 1.57 1.71; Ta 1.28 -1.44 1.63; Ta -1.64 -1.39 1.61; Al -0.48 -0.02 -2.73; Ta -2.10 1.42 1.56; Al 2.27 1.94 -0.75; Al 2.40 -2.03 -0.78; Ni 0.93 2.02 -2.83; Al 2.34 -0.03 -2.76; Ni 0.95 -2.08 -2.86; Ni 3.85 -0.02 -0.74; Ni -1.94 1.97 -2.81; Ni -1.91 -2.03 -2.82; Ta -0.44 0.04 3.96; Al -3.30 -2.11 -0.79; Al -3.42 2.06 -0.79; Ni 0.98 3.98 -0.73; Ta 3.65 1.43 1.58; Al -3.39 -0.03 -2.83; Ta 2.44 0.03 3.91; Ta 0.47 -2.68 3.95; Ni 0.93 -0.02 -4.78; Ta -4.51 -1.36 1.56; Ta 2.41 4.07 1.54; Al -0.50 -4.09 -2.81; Ta -1.39 2.75 3.94; Ni 3.74 1.96 -2.77; Ta 1.49 2.77 3.99; Ta -3.29 0.03 3.90; Ni -1.92 -0.02 -4.81; Al -0.51 2.01 -4.82; Al -0.50 -2.05 -4.83; Ta -2.41 -2.66 3.96; Ta -3.34 -3.97 1.54; Al 2.36 -4.09 -2.79; Ni 3.81 4.02 -0.73; Al 2.36 2.00 -4.83; Al 2.37 -2.05 -4.84; Ta 3.32 -2.67 3.93; Ni -4.82 -2.03 -2.79; Al -3.37 -4.05 -2.80; Ni 3.78 -0.02 -4.81; Al -3.37 2.00 -4.81; Al -3.37 -2.04 -4.82; Ni -4.82 -4.02 -0.73; Ni 0.94 -4.07 -4.82; Ta 0.53 1.40 6.23; Ta 4.35 2.73 3.94; Ta 1.44 -1.31 6.26; Ta -1.43 -1.31 6.27; Ni -1.93 -4.07 -4.82; Ta -2.33 1.40 6.22; Ta 5.27 4.04 1.53; Al -0.49 -0.02 -6.83; Ni 0.93 2.00 -6.83; Ni 0.94 -2.04 -6.85; Ta 3.40 1.39 6.22; Al 2.36 -0.02 -6.83; Ni -1.93 2.00 -6.84; Ni -1.93 -2.05 -6.84; Ta -0.50 4.07 6.22; Al -3.36 -0.02 -6.83; Ta -4.29 -1.31 6.26; Ta 2.37 4.07 6.23; Ni -4.80 -4.08 -4.81; Al -0.50 -4.07 -6.84; Ni 3.80 2.01 -6.83; Al 2.37 -4.07 -6.84; Ta -0.15 0.10 8.55; Ni -4.79 -2.04 -6.85; Al -3.36 -4.07 -6.84; Ni 0.94 -0.02 -8.85; Ta 2.71 0.10 8.55; Ta 0.15 -2.74 8.56; Ni -1.92 -0.02 -8.85; Ta -3.02 0.10 8.55; Ta 5.24 4.06 6.22; Al -0.49 2.01 -8.86; Al -0.49 -2.04 -8.86; Ta -1.43 2.73 8.62; Ta 1.44 2.73 8.62; Ta -2.71 -2.74 8.56; Al 2.37 2.01 -8.85; Al 2.37 -2.04 -8.87; Ta 3.01 -2.74 8.56; Al -3.36 2.01 -8.86; Al -3.35 -2.04 -8.86; Ni 0.94 -4.07 -8.86; Ni -1.92 -4.06 -8.86; Ta 4.30 2.73 8.62; Ni -4.78 -0.02 -8.86; Ni -4.78 -4.06 -8.86; Al -0.49 -0.01 -10.88; Ni 0.00 -1.32 10.85; Al 1.40 0.74 10.91; Al -1.47 0.74 10.91; Ni 0.95 2.01 -10.87; Ni 0.95 -2.04 -10.88; Al 2.38 -0.01 -10.88; Ni 0.00 2.74 10.88; Ni -1.92 2.01 -10.88; Ni -1.92 -2.04 -10.89; Ni -2.86 -1.32 10.85; Ni 2.87 -1.32 10.85; Al -3.35 -0.01 -10.88; Al -1.39 -3.37 10.91; Al 1.47 -3.37 10.91; Ni 2.87 2.74 10.88; Al -0.48 -4.07 -10.88; Ni 3.81 2.01 -10.88; Al 4.26 0.74 10.91; Ni -4.78 -2.04 -10.89; Al -3.34 -4.06 -10.88; Al -4.25 -3.37 10.91; Ni 5.73 2.74 10.88; Ni 0.94 -0.03 -12.90; Ni -1.92 -0.03 -12.90; Al -1.43 -1.32 12.90; Al 1.43 -1.32 12.90; Al -0.48 2.01 -12.90; Al -6.21 -4.06 -10.88; Al 2.38 2.01 -12.90; Al -3.34 2.01 -12.90; Ni 0.96 -4.04 -12.90; Ni -1.90 -4.04 -12.90; Al 4.29 -1.31 12.90; Ni -4.78 -0.03 -12.90; Ni -4.76 -4.04 -12.90"}, "notes_on_the_results": {"doubts": ["A form at the interface that relaxed about 0.4 eV lower isn't counted, since in it the materials mixed."]}, "run_times": ["relaxations with the learned potential PET-MAD, which propose the guest's sites, 3 runs (128 to 132 atoms): 78 to 137 s each on 16 vCPUs (AMD EPYC, Intel Xeon).", "r²SCAN relaxation, 14 runs (128 to 132 atoms): 86 to 1,692 s each on 8 vCPUs (AMD EPYC, Intel Xeon).", "r²SCAN single point, with a search for lower electronic states, in the DFT code, 2 runs (128 to 132 atoms): 30 to 75 s each on one H200.", "r²SCAN single point, with a search for lower electronic states, in the DFT code, 7 runs (128 to 132 atoms): 261 to 2,885 s each on 16 vCPUs (AMD EPYC, Intel Xeon).", "PBEsol stresses of the perfect crystal, for its lattice, in the DFT code (2 atoms): 5 s on 16 vCPUs (AMD EPYC).", "PBEsol single point, with a search for lower electronic states, in the DFT code, 3 runs (128 to 132 atoms): 20 to 26 s each on one H200.", "PBEsol single point, with a search for lower electronic states, in the DFT code, 2 runs (128 to 132 atoms): 56 to 349 s each on 16 vCPUs (AMD EPYC, Intel Xeon).", "RPBE stresses of the perfect crystal, for its lattice, in the DFT code (2 atoms): 7 s on 16 vCPUs (AMD EPYC).", "RPBE single point, with a search for lower electronic states, in the DFT code, 3 runs (128 to 132 atoms): 21 to 28 s each on one H200.", "RPBE single point, with a search for lower electronic states, in the DFT code, 2 runs (128 to 132 atoms): 88 to 455 s each on 16 vCPUs (AMD EPYC, Intel Xeon).", "r²SCAN single point, with a search for lower electronic states, in the DFT code, 2 runs (132 atoms): 73 to 85 s each on one H100.", "PBEsol single point, with a search for lower electronic states, in the DFT code, 2 runs (132 atoms): 28 to 43 s each on one H100.", "RPBE single point, with a search for lower electronic states, in the DFT code, 2 runs (132 atoms): 31 to 33 s each on one H100."]}